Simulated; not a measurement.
{"formula": "Zn3BeTe4", "space_group": "P-43m", "property": "core-level shift in X-ray photoemission", "of": {"line": "Te 3d", "reference": "NiTe₂, in space group 164"}, "method": {"name": "r²SCAN without spin–orbit coupling, with a core electron taken out of one atom in a supercell of 32 atoms, and the valence electrons relaxed (ΔSCF). Our own script subtracts the reference crystal's result", "program": "VASP 6.6.1, with our DFT code and pydefect 0.10.1 for a charged supercell's images", "known_error": "In our tests on 31 lines of mostly covalent crystals with a gap and no oxygen or halogen, it missed the measured shifts by 0.3 eV on average, usually too high, and by about 0.9 in diamond, AlN and ZnS, while in ionic oxides most shifts were about 1 eV too high."}, "notes": ["The hole leaves the supercell charged. The screening part includes a correction of +0.29 eV for its periodic images, with the electrons' permittivity of 7.6 that our DFT code gives in r²SCAN.", "Counted from the valence band's top, as the known error's measurements of such crystals are too, a shift tells as much of that top as of the atom's charge. Counted from the Fermi level, as most spectra are, the line would lie higher by up to that top's real distance from the conduction band. The top is r²SCAN's, whose error differs between kinds of state, so a small shift between two crystals with unlike tops may be the functional's.", "If the valence band's top is mainly of the p states of Te, spin–orbit coupling would raise it, and the shift with it, by tenths of an eV.", "A positive shift is a higher binding energy than the reference's. The initial-state part is from the level's depth in the ground state, and the screening part is positive where the hole is screened less well than in the reference. Satellites, vibrations and surfaces are left out.", "The level's depth is from the crystal's own cell, and the screening part from two runs of the supercell with the same settings, with the hole and without. There the hole's atom is a species of its own, and the others may have softer PAW files.", "The reference was calculated at its measured structure.", "The remaining notes are on the crystal's structure and ground state.", "The gap in r²SCAN+rVV10 is typically 20 to 30% too narrow, by our tests.", "With spin–orbit coupling a gap in r²SCAN+rVV10 is usually too narrow, so it needn't be nearer the real one than the gap without."], "structure": {"cell": {"a": 5.972}, "sites": [["Zn", "3c", 0, 0.5, 0.5], ["Be", "1a", 0, 0, 0], ["Te", "4e", 0.2393, 0.2393, 0.2393]], "relaxed_in": "r²SCAN+rVV10", "starting_structure": "a calculated one, made by putting other elements into a structure from the Materials Project or the Crystallography Open Database and relaxing it with the learned potential PET-OMat"}, "values": {"binding_energy_from_the_valence_band_top_eV": 572.38, "binding_energy_shift_eV": -0.24, "initial_state_part_eV": -1.31, "screening_part_eV": 1.07, "counted_from": "the valence band's top", "reference_counted_from": "the Fermi level"}, "ground_state": {"method": "r²SCAN+rVV10", "program": "our DFT code", "energy_above_hull_meV_per_atom": 12, "magnetic_order": "none"}, "run_times": {"this_property": ["Our DFT code, r²SCAN DFPT permittivity and Born charges with their ground state (8 atoms, 5×5×5 k-mesh, further k-points of its own for the field's response): 41 s on 4 vCPUs (Intel Xeon 6975P-C).", "pydefect, image-charge correction: 3 s on 4 vCPUs (AMD EPYC).", "Its runs, timed or not, include those on its reference."]}}